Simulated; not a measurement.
{"step": "AlH2(hfac)* → AlH2* + hfac*", "abbreviations": {"hfac": "hexafluoroacetylacetonate, C5HO2F6"}, "face": "Cu(111)", "about": "Part of a network of reactions for the thermal atomic layer deposition of Cu on itself. The slab was cut from the crystal at rev-vdW-DF2's lattice (a = 3.608 Å), and is 6.2 Å thick, with its lowest 50% of atoms held. In rev-vdW-DF2's tests of this slab with Cl, CO and an adatom, a finer k-mesh than the energies' moved an energy of adsorption by up to 0.02 eV (1.4%), a wider cell (where the site was the same) by 0.03 eV (2.2%), and more held layers by 0.04 eV (3.0%), where the percentages are of those energies' mean size.", "method": "Plane-wave PAW DFT in our DFT code. rev-vdW-DF2 made the structures and vibrations, from starts that learned potentials proposed, and r²SCAN+rVV10, optB88-vdW and RPBE are single points on those structures. optB88-vdW is close kin to rev-vdW-DF2, so their agreement shows little, and RPBE has no dispersion, so it binds large fragments too weakly. A star marks what is adsorbed. Each fragment is alone in its cell on a clean face, where a film that grows is crowded and rough. Energies are electronic, with no zero-point energy unless they say so. The slab is Cu100, with its lowest 50 atoms held, in a cell of 1.41 nm² by 25 Å, with a dipole correction. Its k-mesh is 2×2 shifted for structures and 3×3 shifted for energies, which are extrapolated from a Gaussian smearing of 0.2 eV. Each energy had a search for lower electronic states. rev-vdW-DF2's also tested for a magnet, and the other methods have spin only where it found one. Wavenumbers are with the slab held still, so by the reduced mass the stretch of a bond to one of its atoms is too low, by up to about half where that atom is much the lighter. Reactants and products are each at their lowest found, and apart, from runs that aren't among those timed here. Free molecules and solids were relaxed in rev-vdW-DF2 too, in cells and meshes of their own, and each method has one cutoff for them and the slab. Atoms count as bonded within 1.22 times the sum of their covalent radii plus 0.1 Å, and hollows of different stacking aren't told apart.", "search": "The learned potential PET-MAD began 32 scans, and refined the lowest, which it also tried at 24 other places. Another learned potential climbed from 32 copies of the lowest tops. A second search began from a low pose of AlH2(hfac)* that DFT had relaxed. DFT tried 2 of the lowest paths, and a lower one may exist. Moves between sites and conformers are taken to be faster than the step. One calculator jumped between all these structures, which is the likely cause of any warning on its trajectory's energy.", "known_errors": ["Against 15 barriers of small molecules on Ru, Rh, Ir and NiAl, derived from measurements (three are those of functionals that match molecular beams, one of them RPBE), the mean absolute error was 0.41 eV (46% of the mean size) in rev-vdW-DF2, 0.50 (55%) in r²SCAN+rVV10, 0.35 (39%) in optB88-vdW and 0.16 (18%) in RPBE. On average rev-vdW-DF2 put the 7 from the gas 0.56 eV (77%) too low, the 5 splittings on the surface 0.29 eV (31%) too low and the 3 recombinations 0.28 eV (22%) too high. In rev-vdW-DF2, 29 differences between them of over 0.2 eV (0.87 on average) were 58% off, and 86% had the right sign. So rev-vdW-DF2 missed our pass mark (0.2 eV and 25%, with differences under 50% off and 85% right in sign). RPBE met it. Trends between faces are barely tested. No measured case had a halogen, a precursor or a large ligand, or was on Mo or a silicide.", "In all 26 whole reactions that were checked against tabulated enthalpies (of metal halides, carbonyls and RuO₄), all four methods put the way from the gaseous precursor to the film too far uphill, by a mean 1.6 to 1.9 eV a molecule (47% to 57% of the mean size). Their spread doesn't show this error, and how it's shared among the steps is unknown.", "A random 162 steps were searched again on PET-MAD alone, about three times as hard and from another seed. In rev-vdW-DF2 its top was over 0.1 eV lower (about 14% of a typical barrier) in 24, and that much higher in 11. Only 10 of the lower ones were converged saddles that lead to the products, and those were at most 0.5 eV lower.", "As a test of the program alone, VASP made r²SCAN+rVV10 single points on the same structures for 1099 steps of smaller fragments without spin. Its barriers differed from our DFT code's by a mean 0.004 eV (0.6% of their mean size), and by at most 0.03."], "outcome": "The top is a saddle that was converged on DFT's forces, with a negative curvature along its mode. DFT relaxations from its two sides gave the structures before and after it. Those could stop at 0.05 eV/Å, so either may be a shelf and no true minimum. It's the highest point of a path of several stages, not all of which DFT followed.", "top_above_the_reactants_eV": {"rev-vdW-DF2": 1.76, "r²SCAN+rVV10": 1.71, "optB88-vdW": 1.66, "RPBE": 2.09, "range": "0.43 eV, 24% of their mean size (0.10 eV without RPBE)"}, "top_above_the_free_molecule_eV": {"rev-vdW-DF2": 0.37, "r²SCAN+rVV10": -0.2, "optB88-vdW": 0.29, "RPBE": 1.72, "range": "1.92 eV, 298% of their mean size (0.57 eV without RPBE)", "signs": "differ"}, "reaction_energy_eV": {"rev-vdW-DF2": 1.74, "r²SCAN+rVV10": 1.6, "optB88-vdW": 1.67, "RPBE": 2.12, "range": "0.52 eV, 29% of their mean size (0.14 eV without RPBE)", "signs": "agree"}, "rates": {"about": "By transition-state theory, at kT/h over the highest in free energy of the top and the two sides, with no tunnelling, diffusion or count of equivalent paths. Where two fragments meet, a constant is per site, and is to be multiplied by both coverages. The adsorbate's atoms vibrate harmonically on a rigid slab, with imaginary modes and those under 50 cm⁻¹ raised to that, which understates the entropy of what is loosely bound.", "°C": [200, 300, 400], "forward": {"rev-vdW-DF2_zero_point_change_to_the_top_eV": -0.03, "rev-vdW-DF2_prefactor_over_the_top_at_300_°C_per_s": "2.6e+13", "log10_rate_constant_per_s": {"rev-vdW-DF2": [-5.2, -1.9, 0.5], "r²SCAN+rVV10": [-4.6, -1.4, 0.9], "optB88-vdW": [-4.1, -0.9, 1.3], "RPBE": [-8.7, -4.8, -2.0], "range": [4.6, 3.9, 3.3], "range_without_RPBE": [1.1, 1.0, 0.8]}}, "backward": {"rev-vdW-DF2_zero_point_change_to_the_top_eV": 0.01, "rev-vdW-DF2_prefactor_over_the_top_at_300_°C_per_s": "2.3e+12", "log10_rate_constant_per_s": {"rev-vdW-DF2": [12.0, 12.1, 12.1], "r²SCAN+rVV10": [11.2, 11.4, 11.5], "optB88-vdW": [12.4, 12.4, 12.4], "RPBE": [12.6, 12.5, 12.5], "range": [1.4, 1.1, 1.0], "range_without_RPBE": [1.2, 1.0, 0.9]}}, "from_the_gas": {"about": "Of an ideal gas that is trapped at every collision, and then either leaves or takes this step, on 15 sites a nm².", "collisions_per_site_and_s_at_10_Pa": [5300.0, 4800.0, 4400.0], "log10_chance_per_collision": {"rev-vdW-DF2": [-8.5, -7.7, -7.2], "r²SCAN+rVV10": [-2.5, -2.8, -3.0], "optB88-vdW": [-7.7, -7.0, -6.6], "RPBE": [-22.9, -19.6, -17.3], "range": [20.4, 16.8, 14.3], "range_without_RPBE": [6.0, 4.9, 4.2]}}}, "in_rev-vdW-DF2": {"apart": {"AlH2(hfac)*": "Al to 3 Cu; H to 3 Cu; H to 1 Cu", "AlH2*": "Al to 3 Cu; H to 1 Cu", "hfac*": "O to 2 Cu (×2)"}, "along_the_path": {"before": {"eV_against_the_top_on_the_structures_mesh": -0.84, "parting_Al1–O4_Å": 1.78, "bonded": "Al to 3 Cu; H to 1 Cu; O to 1 Cu"}, "top": {"eV_against_the_top_on_the_structures_mesh": 0.0, "parting_Al1–O4_Å": 3.96, "bonded": "Al to 3 Cu; H to 1 Cu; O to 1 Cu (×2)"}, "after": {"eV_against_the_top_on_the_structures_mesh": -0.12, "parting_Al1–O4_Å": 4.45, "bonded": "Al to 3 Cu; H to 1 Cu; O to 2 Cu; O to 1 Cu"}}, "at_the_top": {"bonds_to_the_slab_Å": {"Al1–Cu(s)": [2.44, 2.44, 2.44], "H2–Cu(s)": [1.64], "O4–Cu(s)": [2.11], "O9–Cu(s)": [2.01]}, "own_bonds_Å": {"Al1–H2": 1.76, "Al1–H3": 1.58, "O4–C5": 1.27, "C5–C6": 1.4, "C6–C8": 1.41, "C8–O9": 1.26, "C8–C10": 1.55, "C10–F11": 1.35, "C10–F12": 1.34, "C10–F13": 1.36, "C5–C14": 1.55, "C14–F15": 1.35, "C14–F16": 1.35, "C14–F17": 1.36}, "bader_charge_e": -0.2, "bader_charges_e": {"Al1": 1.85, "O4": -1.14, "C5": 0.81, "C6": -0.03, "C8": 0.86, "O9": -1.14, "C10": 1.74, "F11": -0.63, "F12": -0.63, "F13": -0.63, "C14": 1.74, "F15": -0.63, "F16": -0.63, "F17": -0.63}, "work_function_eV": {"clean": 5.04, "with_it": 5.17}, "d_band_centre_of_the_bonded_atoms_when_clean_eV": -2.45, "largest_move_of_a_slab_atom_Å": 0.09, "wavenumbers_cm-1": "32i 14 20 25 28 33 44 76 92 105 108 137 160 217 235 248 279 287 304 326 328 387 422 432 435 487 502 547 559 629 695 708 736 776 809 914 1039 1053 1072 1127 1135 1142 1151 1203 1258 1351 1425 1513 1571 1884 3139", "structure_Å": "Al1 0.00 0.00 1.91; H2 0.15 -1.74 1.70; H3 -0.08 0.33 3.46; O4 -3.63 -1.57 1.90; C5 -3.91 -2.13 3.01; C6 -3.32 -3.24 3.62; H7 -3.74 -3.57 4.57; C8 -2.25 -3.96 3.08; O9 -1.58 -3.68 2.05; C10 -1.85 -5.28 3.78; F11 -2.18 -5.31 5.09; F12 -0.53 -5.51 3.67; F13 -2.50 -6.32 3.18; C14 -5.14 -1.50 3.72; F15 -5.14 -0.16 3.59; F16 -5.20 -1.80 5.04; F17 -6.29 -1.97 3.15; Cu(s) 1.29 0.69 -0.04; Cu(s) 0.02 -1.60 0.07; Cu(s) -1.30 0.69 -0.04; Cu(s) -2.56 -1.57 0.08; Cu(s) -1.31 -3.85 0.07"}}, "notes": ["Whatever has over nine atoms other than H is in a wider cell than the rest. Each energy is taken against its own cell's clean slab.", "No barrier was sought between the gas and its adsorbed state."], "doubts": ["Some of these results are doubtful; see the notes after them."], "notes_on_the_results": {"doubts": ["AlH2(hfac)* is 0.30 eV higher in rev-vdW-DF2 in the lowest pose found with no bond past the usual limit."]}, "run_times": ["a search for a fragment's poses with the learned potential PET-MAD (117 atoms): 1,276 s on 16 vCPUs (AMD EPYC).", "a search for a step's saddles with the learned potential PET-MAD, 2 runs (117 atoms): 3,794 to 12,191 s each on 16 vCPUs (AMD EPYC, Intel Xeon).", "rev-vdW-DF2 search for a saddle and its ends in our DFT code, with the learned potential PET-MAD choosing the steps, 2 runs (117 atoms): 3,078 to 38,020 s each on 16 vCPUs (Intel Xeon).", "rev-vdW-DF2 relaxation of a slab in our DFT code (100 atoms): 52 s on 16 vCPUs (AMD EPYC).", "rev-vdW-DF2 single point on a slab in our DFT code, with a search for lower electronic states, 3 runs (100 to 117 atoms): 39 to 1,112 s each on 16 vCPUs (AMD EPYC, Intel Xeon).", "r²SCAN+rVV10 single point on a slab in our DFT code, with a search for lower electronic states, 2 runs (100 to 117 atoms): 264 to 443 s each on 16 vCPUs (AMD EPYC).", "optB88-vdW single point on a slab in our DFT code, with a search for lower electronic states, 2 runs (100 to 117 atoms): 172 to 194 s each on 16 vCPUs (Intel Xeon).", "RPBE single point on a slab in our DFT code, with a search for lower electronic states, 2 runs (100 to 117 atoms): 118 to 129 s each on 16 vCPUs (AMD EPYC, Intel Xeon).", "searches for saddles and their ends with a learned potential, and not DFT (117 atoms): 42 s on one shared H100.", "rev-vdW-DF2 relaxation of a held top in our DFT code, with the learned potential PET-MAD choosing the steps (117 atoms): 148 s on 16 vCPUs (Intel Xeon).", "rev-vdW-DF2 force constants of an adsorbate by finite differences in our DFT code, 3 runs (117 atoms): 984 to 2,292 s each on 16 vCPUs (AMD EPYC, Intel Xeon)."]}